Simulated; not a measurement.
{"formula": "Ge5Te4Se", "space_group": "C2/m", "property": "surface energy and band edges", "of": {"face": "(1 1 -1)", "termination": "half a plane of Se, with Ge at 0.36 Å beneath it as cut"}, "method": {"name": "r²SCAN+rVV10 on a slab, with HSE06 for the band edges that are marked so", "program": "dft", "known_error": "In our tests on ten faces, ionisation energies were on average 0.4 eV off in HSE06 and 0.8 in r²SCAN, and up to 1.1 and 1.7 too low (MgO), and seven faces' affinities 0.3 and 0.4 eV off on average, and up to 0.9 and 1.2; the surface energy is untested."}, "notes": ["The cut leaves half of one plane on each side, and a face that ends in a whole plane can have very different values.", "The cut breaks 12.1 Ge–Te (2.94 to 2.97 Å) and 4.5 Ge–Se (2.86 Å) bonds per nm², for the two new faces together.", "The slab is bare and stoichiometric. A learned potential (PET-OMat) chose its cut and starting positions, from which r²SCAN+rVV10 relaxed it, with its middle held. A reconstruction may have been missed.", "The remaining notes are on the crystal's structure and ground state.", "With spin–orbit coupling a gap in r²SCAN+rVV10 is usually too narrow, so it needn't be nearer the real one than the gap without."], "caution": "Some of these results are doubtful; see the notes after them.", "values": {"surface_energy_J_per_m2": null, "ionisation_energy_eV": 4.31, "electron_affinity_eV": 4.18, "ionisation_energy_hse06_eV": 4.39, "electron_affinity_hse06_eV": 3.98, "gap_at_face_eV": 0.13, "tensile_surface_stress_averaged_over_directions_N_per_m": -0.3, "outer_atoms_move_out_from_slab_middle_A": {"Se": -0.24}}, "structure": {"cell": {"a": 13.752, "b": 4.152, "c": 10.154, "beta": 119.47}, "sites": [["Ge", "2a", 0, 0, 0], ["Ge", "4i", 0.1961, 0, 0.7915], ["Ge", "4i", 0.4053, 0, 0.5943], ["Te", "4i", 0.1962, 0, 0.3038], ["Te", "4i", 0.3963, 0, 0.0964], ["Se", "2c", 0, 0, 0.5]], "relaxed_in": "r²SCAN+rVV10", "starting_structure": "a calculated one from the Alexandria database", "slab": {"atoms": 100, "thickness_A": 19.1, "surface_cell": {"a": 9.27, "b": 14.37, "gamma": 82.6}}}, "ground_state": {"method": "r²SCAN+rVV10", "program": "dft", "energy_above_hull_meV_per_atom": 61, "magnetic_order": "none"}, "notes_on_the_results": {"notes": ["Relaxed in a learned potential, the crystal would itself distort in this face's cell. That may have lowered the surface energy by up to 0.06 J/m², so it isn't given as a value. The slab's free planes may have distorted too, so its other values are less sure.", "The values leave out spin–orbit coupling, which takes the crystal's gap from 0.13 to 0.00 eV, and can move both band edges. If it inverts the bands, the real face may have states that cross the gap.", "Another cut of this face, which the learned potential puts about as low or lower, wasn't calculated to the end or failed a check.", "The remaining notes are on the crystal's structure and ground state.", "In r²SCAN+rVV10, a gap as narrow as this crystal's is often half the real one, or less."]}, "run_times": {"this_property": ["The learned potential PET-OMat, first guess at the structure, which DFT may not use (10 atoms): 6 s on 4 vCPUs (AMD EPYC).", "The learned potential PET-OMat, screening and relaxations of candidate slabs, 3 runs (at most 128 atoms): from 48 s (1 face) to 4.2 min (18 faces) on 16 vCPUs, summing to 6.0 min.", "r²SCAN+rVV10 relaxation in a fixed cell, 8 runs (cell with vacuum): from 66 s (40 atoms, 9 k-points, 5 steps) to 6.3 min (100 atoms, 6 k-points, 6 steps) on 16 vCPUs (Intel Xeon), summing to 23 min.", "r²SCAN+rVV10 single point, 17 runs: from 13 s (10 atoms, 168 k-points) to 5.5 min (100 atoms, 8 k-points, cell with vacuum) on 16 vCPUs, summing to 23 min.", "r²SCAN+rVV10 single point (10 atoms, 144 k-points): 51 s on 4 vCPUs (Intel Xeon).", "r²SCAN+rVV10 single point with band energies, 4 runs (cell with vacuum): from 2.1 min (60 atoms, 14 k-points, bands at 15 k-points) to 8.9 min (100 atoms, 8 k-points, bands at 14 k-points) on 16 vCPUs (Intel Xeon), summing to 21 min.", "r²SCAN+rVV10 single point with band energies, 2 runs (10 atoms, bands at 1 k-point): 23 s (81 k-points) and 27 s (108 k-points) on 4 vCPUs (Intel Xeon).", "HSE06 single point with band energies (10 atoms, 81 k-points, bands at 6 k-points): 62 s on 16 vCPUs (Intel Xeon).", "HSE06 single point with band energies (10 atoms, 81 k-points, bands at 5 k-points): 47 s on 16 vCPUs (AMD EPYC).", "HSE06 single point, 4 runs (4 k-points, cell with vacuum): from 2.3 min (40 atoms) to 10 min (60 atoms) on 16 vCPUs (Intel Xeon), summing to 27 min.", "Together these used 27 vCPU-hours.", "These runs were for 5 cuts of its faces together."]}}